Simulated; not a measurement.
{"formula": "CoSi2", "space_group": "Fm-3m", "property": "a calculation that gave no result", "of": {"calculation": "a search for hops in a learned potential", "settings": {"ion": "Si", "by": "vacancy"}}, "method": {"name": "a search for hops in a learned potential, for the crystal as relaxed in r²SCAN", "program": "UPET 0.3.1, and the DFT code"}, "structure": {"cell": {"a": 5.315}, "sites": [["Co", "4a", 0, 0, 0], ["Si", "8c", 0.25, 0.25, 0.25]], "relaxed_in": "r²SCAN", "starting_structure": "a measured one from the Crystallography Open Database"}, "ground_state": {"method": "r²SCAN", "program": "dft", "energy_above_hull_meV_per_atom": 0, "magnetic_order": "none"}, "notes_on_the_results": {"notes": ["No barrier is given for Si by vacancies, since the lowest path that was found between Si's own sites needs a hop of 2.66 Å, while Co's lie 2.30 Å from them, so that a cycle of jumps through those, which isn't tried, may be lower. So DFT had no sound path to calculate. The search ran in the learned potential PET-MAD, in a supercell of 48 atoms that repeats every 9.2 Å, with the crystal's lattice held. The vacancy and its saddles were then relaxed again in a cell of 192 atoms (15.0 Å), whose energies are given. Energies are counted from the vacancy's lowest form. The hops are one of 2.66 Å along ⟨100⟩, with its saddle at 2.06 eV; one of 3.76 Å along ⟨110⟩, at 2.53 eV. As the potential relaxes them, without DFT, the hops that it followed to a saddle cross the crystal in all three directions at 2.06 eV, which fails a check and may be far off. That figure doesn't count as a value. Every barrier, place, length and energy here, but the perfect crystal's, comes from structures that the learned potential relaxed and DFT didn't. Within one search, any second potential only recalculates the energies, with no atom moved, and its figures aren't given here."]}, "run_times": {"this_calculation": ["The learned potential PET-MAD, relaxations and nudged elastic bands for a vacancy's hops (47 atoms, at least 2 paths, minima and saddles relaxed again with 191 atoms): 1.8 min on 16 vCPUs (AMD EPYC)."]}}